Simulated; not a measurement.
{"formula": "Zn2In3Ga9", "space_group": "Immm", "property": "electric field gradients and quadrupole couplings", "method": {"name": "r²SCAN", "program": "dft", "known_error": "In our tests on 74 crystals, 83 quadrupole couplings of various elements lay typically 10% from the measured ones, and within 25% four times in five, though small ones can be far off."}, "notes": ["The gradients are for atoms at rest. Vzz is the tensor's principal value of largest size. A coupling is the size of eQVzz/h, for the isotope's tabulated quadrupole moment Q (Stone, IAEA, INDC(NDS)-0833, 2021). A site's number counts its element's sites in the structure's order.", "Spin–orbit coupling is left out, which can move the gradients at and beside In. In our tests it moved some heavy elements' by next to nothing, and Bi's in Bi₂Se₃ by over half.", "At Zn, In1 and In2, a coarser mesh of k-points may change the gradient by up to a quarter, or by 0.04 × 10²¹ V/m² where it is small."], "caution": "Some of these results are doubtful; see the notes after them.", "values": {"sites": {"Zn": {"Vzz_1e21_V_per_m2": 2.05, "asymmetry": 0.35, "isotope": "67Zn", "quadrupole_coupling_size_MHz": 6.05, "highest_NQR_line_MHz": 1.77}, "In1": {"Vzz_1e21_V_per_m2": 5.58, "asymmetry": 0.3, "isotope": "115In", "quadrupole_coupling_size_MHz": 104, "highest_NQR_line_MHz": 17.2}, "In2": {"Vzz_1e21_V_per_m2": 2.37, "asymmetry": 0.26, "isotope": "115In", "quadrupole_coupling_size_MHz": 44.2, "highest_NQR_line_MHz": 7.33}, "Ga1": {"Vzz_1e21_V_per_m2": -1.53, "asymmetry": 0.96, "Vzz_axis": "along c", "isotope": "69Ga", "quadrupole_coupling_size_MHz": 6.34, "highest_NQR_line_MHz": 3.62}, "Ga2": {"Vzz_1e21_V_per_m2": -2.85, "asymmetry": 0.69, "Vzz_axis": "towards a neighbouring Ga", "isotope": "69Ga", "quadrupole_coupling_size_MHz": 11.8, "highest_NQR_line_MHz": 6.36}, "Ga3": {"Vzz_1e21_V_per_m2": 2.94, "asymmetry": 0.06, "Vzz_axis": "towards a neighbouring Ga", "isotope": "69Ga", "quadrupole_coupling_size_MHz": 12.1, "highest_NQR_line_MHz": 6.07}}}, "structure": {"cell": {"a": 4.193, "b": 10.497, "c": 12.352}, "sites": [["Zn", "4g", 0, 0.2944, 0], ["In", "2b", 0, 0.5, 0.5], ["In", "4j", 0.5, 0, 0.3189], ["Ga", "2c", 0.5, 0.5, 0], ["Ga", "8l", 0, 0.123, 0.1608], ["Ga", "8l", 0, 0.2162, 0.36]], "relaxed_in": "r²SCAN", "starting_structure": "a calculated one from the Alexandria database"}, "ground_state": {"method": "r²SCAN", "program": "dft", "energy_above_hull_meV_per_atom": 75, "magnetic_order": "none"}, "notes_on_the_results": {"notes": ["At Ga1, a coarser mesh of k-points changes the gradient by 10%.", "At Ga2, a coarser mesh of k-points changes the gradient by 9%.", "At Ga3, a coarser mesh of k-points changes the gradient by 6%.", "By Löwdin's projections, Ga1's p orbital along the axis of Vzz holds 0.67 electrons, and the two across it 0.74 each on average; Ga2's p orbital along the axis of Vzz holds 0.72 electrons, and the two across it 0.70 each on average; Ga3's p orbital along the axis of Vzz holds 0.64 electrons, and the two across it 0.73 each on average. These counts move charge from anions to cations, so they compare only between sites with like neighbours, and to about 0.03 electron. In our tests an imbalance of under 0.2 electron followed the gradient poorly.", "Where the asymmetry is near 1, Vzz's sign and axis say little."]}, "run_times": {"this_property": ["r²SCAN single point with electric field gradients, 2 runs (14 atoms): 10 s (324 k-points) and 14 s (768 k-points) on 16 vCPUs.", "r²SCAN single point (14 atoms, 324 k-points): 13 s on 16 vCPUs (AMD EPYC).", "Together these used 9.9 vCPU-minutes."]}}